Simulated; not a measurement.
{"formula": "Ca4SbTe3", "space_group": "Pm-3m", "property": "Bader charges", "method": {"name": "r²SCAN+rVV10, with Bader's analysis of the density", "program": "our DFT code", "known_error": "In our tests on over 100 crystals, our DFT code's and VASP's mean charges of an element differed by 0.01 e in the median, and by about 0.3 e at most, in perchlorates, where our DFT code's match a calculation with all the electrons."}, "notes": ["A Bader charge is not an oxidation state: in a salt it's usually smaller, and in an alloy it also counts how the atoms share the space.", "Our own script averages the atoms' charges, and gives any maximum of the density on a bond between two like atoms of a non-metal or metalloid to those atoms.", "Electrons between the atoms, as in an electride, count as an atom's unless the density has a maximum there.", "The values leave out spin–orbit coupling."], "values": {"mean_charges_e": {"Ca": 1.45, "Sb": -1.52, "Te": -1.43}, "mean_basin_volumes_Å3": {"Ca": 14.8, "Sb": 50.2, "Te": 48.7}}, "structure": {"cell": {"a": 6.347}, "sites": [["Ca", "1a", 0, 0, 0], ["Ca", "3c", 0, 0.5, 0.5], ["Sb", "1b", 0.5, 0.5, 0.5], ["Te", "3d", 0.5, 0, 0]], "relaxed_in": "r²SCAN+rVV10", "starting_structure": "a calculated one from the Alexandria database"}, "ground_state": {"method": "r²SCAN+rVV10", "program": "our DFT code", "energy_above_hull_meV_per_atom": 105, "magnetic_order": "none"}, "notes_on_the_results": {"notes": ["The remaining notes are on the crystal's structure and ground state.", "Spin–orbit coupling takes the ground state's density of states at the Fermi level from 0.54 to 0.42 per eV per atom."]}, "run_times": {"this_property": ["Our DFT code, r²SCAN+rVV10 single point with Bader charges (8 atoms, 500 k-points): 22 s on 4 vCPUs (Intel Xeon)."]}}